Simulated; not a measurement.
{"material": "amorphous Nb₀.₆Hf₀.₄O₁.₄N₀.₆ on GaN", "family": "amorphous insulators on GaN and silicon carbide", "design": {"channel": "GaN", "host": "Nb", "guest": "Hf", "share": 0.4, "nitrogen": 0.3}, "what": "one periodic stack of amorphous Nb₀.₆Hf₀.₄O₁.₄N₀.₆ and GaN(0001), with two interfaces", "formula": "Ga120Hf14Nb21H18N143O55", "method": "Quenched from the melt with the learned potential PET-MAD, and partly relaxed in r²SCAN with the channel's inner planes held. The barriers use this stack's line-up, HSE06 edges for the channel, and dielectric-dependent PBE0 edges for the vibrating glass. The channel is two mirrored halves, whose backs are capped with hydrogen and face each other across a gap.", "check_against_measurements": {"summary": "Barriers for holes were compared with 18 photoemission values from three groups, mostly of simple oxides on GaN. A change of insulator within one group's values was 0.63 eV off, against 1.03 eV for predicting no change, but among the metal oxides alone it was hardly better than predicting no change. Barriers for electrons failed the same check (1.6 eV off, no better than no change), and oxynitrides, the interface's own dipole and the other properties are unchecked.", "properties": {"barrier for holes": {"bar": "missed, with an error in a change of 0.63 eV, where 0.5 was allowed and predicting no change gives 1.03", "least_change_taken_as_resolved": "0.65 eV"}}, "failed": {"barrier for electrons": "an error in a change of 1.63 eV, against a bar of 0.50 and 1.60 for predicting no change"}}, "known_limit": "Against 12 measured cases on GaN and SiC, ten of this method's conduction edges were within about 0.8 eV, as often high as low. MgO's was about 3 eV too low, and that of an oxide of Al and Ti 1.5 eV too high. So a change in the barrier for electrons between insulators was no better than predicting none.", "caveats": ["By our own rule, a cell is partly crystallised if its cations' strongest Bragg peak is over half a perfect crystal's. Glassy ones have 0.15 to 0.4 of it, and some lie between.", "The hybrid's gaps of these glasses can miss those of real films by about 2 eV either way. Silica's is 9.9 eV against a measured 8.9 (Afanas'ev and Stesmans, 2000), and MgO's barriers on GaN are 2.3 eV for holes and 0.1 for electrons, against a measured 1.2 and 2.8 (Supardan and colleagues, 2019)."], "quench_ps": 13.8, "partly_crystallised": false, "strongest_bragg_peak_of_the_cations": 0.406, "barriers_ev": {"electrons": 0.098, "holes": 0.155}, "r2scan_gap_at_one_k_point_ev": 2.082, "largest_force_left_ev_angstrom": 0.553, "structure_from_learned_potential": {"lattice_angstrom": [[9.567, 5.524, 0.0], [-9.567, 5.524, 0.0], [0.0, 0.0, 44.375]], "sites_fractional": [["Ga", 0.998, 0.4995, 0.6319], ["Ga", 0.1643, 0.8274, 0.6313], ["Ga", 0.9965, 0.9969, 0.632], ["Ga", 0.1618, 0.3315, 0.6327], ["Ga", 0.3321, 0.6644, 0.6299], ["Ga", 0.3303, 0.1626, 0.6306], ["Ga", 0.4979, 0.4938, 0.6325], ["Ga", 0.6656, 0.8299, 0.6323], ["Ga", 0.4957, 0.9969, 0.6343], ["Ga", 0.6641, 0.3315, 0.6319], ["Ga", 0.8352, 0.6639, 0.6344], ["Ga", 0.8253, 0.1614, 0.6333], ["N", 0.1648, 0.6621, 0.6169], ["N", 0.3309, 0.9957, 0.6177], ["N", 0.1625, 0.1644, 0.6181], ["N", 0.3305, 0.4948, 0.6174], ["N", 0.5006, 0.8345, 0.6179], ["N", 0.4963, 0.3288, 0.617], ["N", 0.6672, 0.6626, 0.6184], ["N", 0.8301, 0.9984, 0.6182], ["N", 0.6612, 0.1625, 0.6184], ["N", 0.8326, 0.499, 0.6177], ["N", 0.9987, 0.8309, 0.6179], ["N", 0.9938, 0.3293, 0.6188], ["Ga", 0.1663, 0.6659, 0.5732], ["Ga", 0.3337, 0.9994, 0.5738], ["Ga", 0.166, 0.1665, 0.5739], ["Ga", 0.3331, 0.4988, 0.5737], ["Ga", 0.5008, 0.8345, 0.5739], ["Ga", 0.4998, 0.3331, 0.5735], ["Ga", 0.6672, 0.666, 0.5743], ["Ga", 0.8327, 0.0, 0.574], ["Ga", 0.6658, 0.1659, 0.5743], ["Ga", 0.8333, 0.5004, 0.5739], ["Ga", 0.9994, 0.8326, 0.574], ["Ga", 0.999, 0.3327, 0.5743], ["N", 0.0, 0.5, 0.5593], ["N", 0.1667, 0.8333, 0.5593], ["N", 0.0, 0.0, 0.5593], ["N", 0.1667, 0.3333, 0.5593], ["N", 0.3333, 0.6667, 0.5593], ["N", 0.3333, 0.1667, 0.5593], ["N", 0.5, 0.5, 0.5593], ["N", 0.6667, 0.8333, 0.5593], ["N", 0.5, 0.0, 0.5593], ["N", 0.6667, 0.3333, 0.5593], ["N", 0.8333, 0.6667, 0.5593], ["N", 0.8333, 0.1667, 0.5593], ["Ga", 0.0, 0.5, 0.5152], ["Ga", 0.1667, 0.8333, 0.5152], ["Ga", 0.0, 0.0, 0.5152], ["Ga", 0.1667, 0.3333, 0.5152], ["Ga", 0.3333, 0.6667, 0.5152], ["Ga", 0.3333, 0.1667, 0.5152], ["Ga", 0.5, 0.5, 0.5152], ["Ga", 0.6667, 0.8333, 0.5152], ["Ga", 0.5, 0.0, 0.5152], ["Ga", 0.6667, 0.3333, 0.5152], ["Ga", 0.8333, 0.6667, 0.5152], ["Ga", 0.8333, 0.1667, 0.5152], ["N", 0.1667, 0.6667, 0.5008], ["N", 0.3333, 1.0, 0.5008], ["N", 0.1667, 0.1667, 0.5008], ["N", 0.3333, 0.5, 0.5008], ["N", 0.5, 0.8333, 0.5008], ["N", 0.5, 0.3333, 0.5008], ["N", 0.6667, 0.6667, 0.5008], ["N", 0.8333, 1.0, 0.5008], ["N", 0.6667, 0.1667, 0.5008], ["N", 0.8333, 0.5, 0.5008], ["N", 0.0, 0.8333, 0.5008], ["N", 1.0, 0.3333, 0.5008], ["Ga", 0.1667, 0.6667, 0.4567], ["Ga", 0.3333, 1.0, 0.4567], ["Ga", 0.1667, 0.1667, 0.4567], ["Ga", 0.3333, 0.5, 0.4567], ["Ga", 0.5, 0.8333, 0.4567], ["Ga", 0.5, 0.3333, 0.4567], ["Ga", 0.6667, 0.6667, 0.4567], ["Ga", 0.8333, 1.0, 0.4567], ["Ga", 0.6667, 0.1667, 0.4567], ["Ga", 0.8333, 0.5, 0.4567], ["Ga", 0.0, 0.8333, 0.4567], ["Ga", 1.0, 0.3333, 0.4567], ["N", 0.0, 0.5, 0.4423], ["N", 0.1667, 0.8333, 0.4423], ["N", 0.0, 0.0, 0.4423], ["N", 0.1667, 0.3333, 0.4423], ["N", 0.3333, 0.6667, 0.4423], ["N", 0.3333, 0.1667, 0.4423], ["N", 0.5, 0.5, 0.4423], ["N", 0.6667, 0.8333, 0.4423], ["N", 0.5, 0.0, 0.4423], ["N", 0.6667, 0.3333, 0.4423], ["N", 0.8333, 0.6667, 0.4423], ["N", 0.8333, 0.1667, 0.4423], ["Ga", 0.0, 0.5, 0.3982], ["Ga", 0.1667, 0.8333, 0.3982], ["Ga", 0.0, 0.0, 0.3982], ["Ga", 0.1667, 0.3333, 0.3982], ["Ga", 0.3333, 0.6667, 0.3982], ["Ga", 0.3333, 0.1667, 0.3982], ["Ga", 0.5, 0.5, 0.3982], ["Ga", 0.6667, 0.8333, 0.3982], ["Ga", 0.5, 0.0, 0.3982], ["Ga", 0.6667, 0.3333, 0.3982], ["Ga", 0.8333, 0.6667, 0.3982], ["Ga", 0.8333, 0.1667, 0.3982], ["N", 0.1667, 0.6667, 0.3837], ["N", 0.3333, 1.0, 0.3837], ["N", 0.1667, 0.1667, 0.3837], ["N", 0.3333, 0.5, 0.3837], ["N", 0.5, 0.8333, 0.3837], ["N", 0.5, 0.3333, 0.3837], ["N", 0.6667, 0.6667, 0.3837], ["N", 0.8333, 1.0, 0.3837], ["N", 0.6667, 0.1667, 0.3837], ["N", 0.8333, 0.5, 0.3837], ["N", 0.0, 0.8333, 0.3837], ["N", 1.0, 0.3333, 0.3837], ["H", 0.3333, 1.0, 0.3608], ["H", 0.1667, 0.1667, 0.3608], ["H", 0.3333, 0.5, 0.3608], ["H", 0.5, 0.8333, 0.3608], ["H", 0.6667, 0.6667, 0.3608], ["H", 0.6667, 0.1667, 0.3608], ["H", 0.8333, 0.5, 0.3608], ["H", 0.0, 0.8333, 0.3608], ["H", 1.0, 0.3333, 0.3608], ["Ga", 0.0036, 0.5059, 0.0004], ["Ga", 0.1686, 0.8376, 0.0027], ["Ga", 0.0073, 0.0073, 0.998], ["Ga", 0.1713, 0.3399, 0.9983], ["Ga", 0.3348, 0.6688, 0.0032], ["Ga", 0.3376, 0.1741, 0.002], ["Ga", 0.5069, 0.5062, 0.001], ["Ga", 0.6741, 0.8403, 0.999], ["Ga", 0.5038, 0.0028, 0.9998], ["Ga", 0.6705, 0.3366, 0.0004], ["Ga", 0.8413, 0.6752, 0.9994], ["Ga", 0.84, 0.1745, 0.0002], ["N", 0.1681, 0.6707, 0.016], ["N", 0.3388, 0.0054, 0.0144], ["N", 0.1696, 0.1725, 0.0148], ["N", 0.3382, 0.5034, 0.0145], ["N", 0.5063, 0.8375, 0.0142], ["N", 0.5059, 0.3388, 0.0157], ["N", 0.6742, 0.6752, 0.0143], ["N", 0.8394, 0.0069, 0.0134], ["N", 0.6705, 0.1688, 0.0143], ["N", 0.8353, 0.5056, 0.0138], ["N", 0.0037, 0.8406, 0.0149], ["N", 0.004, 0.3386, 0.0147], ["Ga", 0.1661, 0.6666, 0.0594], ["Ga", 0.3345, 0.001, 0.0588], ["Ga", 0.1663, 0.1672, 0.0583], ["Ga", 0.3335, 0.4992, 0.0586], ["Ga", 0.5018, 0.8344, 0.0585], ["Ga", 0.501, 0.3341, 0.059], ["Ga", 0.6681, 0.6681, 0.0583], ["Ga", 0.8346, 0.001, 0.0579], ["Ga", 0.6674, 0.1669, 0.0585], ["Ga", 0.8336, 0.501, 0.0582], ["Ga", 0.9999, 0.8345, 0.0586], ["Ga", 0.0008, 0.3338, 0.0584], ["N", 0.0, 0.5, 0.073], ["N", 0.1667, 0.8333, 0.073], ["N", 0.0, 0.0, 0.073], ["N", 0.1667, 0.3333, 0.073], ["N", 0.3333, 0.6667, 0.073], ["N", 0.3333, 0.1667, 0.073], ["N", 0.5, 0.5, 0.073], ["N", 0.6667, 0.8333, 0.073], ["N", 0.5, 0.0, 0.073], ["N", 0.6667, 0.3333, 0.073], ["N", 0.8333, 0.6667, 0.073], ["N", 0.8333, 0.1667, 0.073], ["Ga", 0.0, 0.5, 0.1171], ["Ga", 0.1667, 0.8333, 0.1171], ["Ga", 0.0, 0.0, 0.1171], ["Ga", 0.1667, 0.3333, 0.1171], ["Ga", 0.3333, 0.6667, 0.1171], ["Ga", 0.3333, 0.1667, 0.1171], ["Ga", 0.5, 0.5, 0.1171], ["Ga", 0.6667, 0.8333, 0.1171], ["Ga", 0.5, 0.0, 0.1171], ["Ga", 0.6667, 0.3333, 0.1171], ["Ga", 0.8333, 0.6667, 0.1171], ["Ga", 0.8333, 0.1667, 0.1171], ["N", 0.1667, 0.6667, 0.1315], ["N", 0.3333, 1.0, 0.1315], ["N", 0.1667, 0.1667, 0.1315], ["N", 0.3333, 0.5, 0.1315], ["N", 0.5, 0.8333, 0.1315], ["N", 0.5, 0.3333, 0.1315], ["N", 0.6667, 0.6667, 0.1315], ["N", 0.8333, 1.0, 0.1315], ["N", 0.6667, 0.1667, 0.1315], ["N", 0.8333, 0.5, 0.1315], ["N", 0.0, 0.8333, 0.1315], ["N", 1.0, 0.3333, 0.1315], ["Ga", 0.1667, 0.6667, 0.1756], ["Ga", 0.3333, 1.0, 0.1756], ["Ga", 0.1667, 0.1667, 0.1756], ["Ga", 0.3333, 0.5, 0.1756], ["Ga", 0.5, 0.8333, 0.1756], ["Ga", 0.5, 0.3333, 0.1756], ["Ga", 0.6667, 0.6667, 0.1756], ["Ga", 0.8333, 1.0, 0.1756], ["Ga", 0.6667, 0.1667, 0.1756], ["Ga", 0.8333, 0.5, 0.1756], ["Ga", 0.0, 0.8333, 0.1756], ["Ga", 1.0, 0.3333, 0.1756], ["N", 0.0, 0.5, 0.19], ["N", 0.1667, 0.8333, 0.19], ["N", 0.0, 0.0, 0.19], ["N", 0.1667, 0.3333, 0.19], ["N", 0.3333, 0.6667, 0.19], ["N", 0.3333, 0.1667, 0.19], ["N", 0.5, 0.5, 0.19], ["N", 0.6667, 0.8333, 0.19], ["N", 0.5, 0.0, 0.19], ["N", 0.6667, 0.3333, 0.19], ["N", 0.8333, 0.6667, 0.19], ["N", 0.8333, 0.1667, 0.19], ["Ga", 0.0, 0.5, 0.2341], ["Ga", 0.1667, 0.8333, 0.2341], ["Ga", 0.0, 0.0, 0.2341], ["Ga", 0.1667, 0.3333, 0.2341], ["Ga", 0.3333, 0.6667, 0.2341], ["Ga", 0.3333, 0.1667, 0.2341], ["Ga", 0.5, 0.5, 0.2341], ["Ga", 0.6667, 0.8333, 0.2341], ["Ga", 0.5, 0.0, 0.2341], ["Ga", 0.6667, 0.3333, 0.2341], ["Ga", 0.8333, 0.6667, 0.2341], ["Ga", 0.8333, 0.1667, 0.2341], ["N", 0.1667, 0.6667, 0.2485], ["N", 0.3333, 1.0, 0.2485], ["N", 0.1667, 0.1667, 0.2485], ["N", 0.3333, 0.5, 0.2485], ["N", 0.5, 0.8333, 0.2485], ["N", 0.5, 0.3333, 0.2485], ["N", 0.6667, 0.6667, 0.2485], ["N", 0.8333, 1.0, 0.2485], ["N", 0.6667, 0.1667, 0.2485], ["N", 0.8333, 0.5, 0.2485], ["N", 0.0, 0.8333, 0.2485], ["N", 1.0, 0.3333, 0.2485], ["H", 0.3333, 1.0, 0.2715], ["H", 0.1667, 0.1667, 0.2715], ["H", 0.3333, 0.5, 0.2715], ["H", 0.5, 0.8333, 0.2715], ["H", 0.6667, 0.6667, 0.2715], ["H", 0.6667, 0.1667, 0.2715], ["H", 0.8333, 0.5, 0.2715], ["H", 0.0, 0.8333, 0.2715], ["H", 1.0, 0.3333, 0.2715], ["N", 0.6502, 0.3548, 0.8474], ["O", 0.122, 0.0134, 0.9027], ["O", 0.6588, 0.8078, 0.6742], ["O", 0.8373, 0.181, 0.9557], ["O", 0.5817, 0.711, 0.9008], ["O", 0.8645, 0.5203, 0.7973], ["Nb", 0.6628, 0.0369, 0.7889], ["N", 0.4152, 0.6363, 0.7842], ["O", 0.4946, 0.3541, 0.7261], ["O", 0.0676, 0.8454, 0.8374], ["O", 0.2051, 0.8462, 0.9082], ["O", 0.7057, 0.8919, 0.7958], ["Nb", 0.1378, 0.6761, 0.8812], ["O", 0.0108, 0.5067, 0.6744], ["O", 0.1103, 0.4877, 0.8945], ["Hf", 0.1024, 0.3218, 0.8636], ["Nb", 0.3424, 0.4529, 0.7999], ["N", 0.7721, 0.2739, 0.7226], ["Hf", 0.1852, 0.1913, 0.9332], ["Hf", 0.6741, 0.4806, 0.7016], ["O", 0.6642, 0.3475, 0.6723], ["O", 0.3112, 0.1457, 0.6727], ["O", 0.7775, 0.6247, 0.8424], ["Nb", 0.5262, 0.3588, 0.9379], ["O", 0.2252, 0.4529, 0.8308], ["Hf", 0.6557, 0.7741, 0.7552], ["O", 0.8066, 0.159, 0.676], ["Nb", 0.3673, 0.7583, 0.8116], ["Nb", 0.493, 0.6524, 0.6924], ["N", 0.4637, 0.9261, 0.7914], ["N", 0.4983, 0.9894, 0.955], ["O", 0.1753, 0.6603, 0.7891], ["N", 0.6426, 0.3039, 0.7773], ["Nb", 0.4641, 0.3494, 0.867], ["N", 0.0022, 0.1939, 0.7246], ["Nb", 0.0815, 0.9428, 0.7604], ["O", 0.7333, 0.0806, 0.9031], ["O", 0.7029, 0.8526, 0.9563], ["Nb", 0.8055, 0.5237, 0.8789], ["N", 0.3379, 0.7324, 0.9016], ["O", 0.0936, 0.1512, 0.8492], ["N", 0.1971, 0.3825, 0.7712], ["Nb", 0.9748, 0.3163, 0.701], ["O", 0.6688, 0.6621, 0.7193], ["Hf", 0.8507, 0.0156, 0.9293], ["O", 0.966, 0.9723, 0.6734], ["Nb", 0.641, 0.1496, 0.9335], ["O", 0.4471, 0.3542, 0.7896], ["Nb", 0.6612, 0.4515, 0.8086], ["O", 0.8685, 0.7111, 0.9572], ["Hf", 0.4288, 0.2025, 0.7586], ["O", 0.514, 0.4994, 0.8357], ["N", 0.9578, 0.6878, 0.899], ["O", 0.1432, 0.3181, 0.6748], ["Nb", 0.0385, 0.6445, 0.7064], ["O", 0.1709, 0.8413, 0.9604], ["N", 0.669, 0.9935, 0.7418], ["Hf", 0.6759, 0.7343, 0.8288], ["O", 0.4681, 0.0805, 0.7284], ["O", 0.3178, 0.6873, 0.9623], ["Nb", 0.3318, 0.8259, 0.938], ["O", 0.0226, 0.1994, 0.9073], ["O", 0.0357, 0.0687, 0.7823], ["N", 0.8552, 0.6634, 0.678], ["N", 0.6493, 0.3023, 0.9576], ["N", 0.4903, 0.4807, 0.6757], ["Nb", 0.8295, 0.377, 0.7604], ["Hf", 0.0211, 0.3734, 0.9336], ["O", 0.6774, 0.6417, 0.7882], ["O", 0.3343, 0.4431, 0.8806], ["O", 0.8582, 0.5498, 0.7298], ["O", 0.3553, 0.2, 0.848], ["O", 0.2191, 0.7318, 0.7247], ["O", 0.0056, 0.7826, 0.7824], ["O", 0.8212, 0.375, 0.8979], ["Hf", 0.2606, 0.588, 0.7465], ["O", 0.3467, 0.207, 0.9607], ["Hf", 0.724, 0.2081, 0.8656], ["O", 0.1767, 0.8142, 0.6725], ["Hf", 0.6963, 0.6781, 0.9316], ["N", 0.2292, 0.7434, 0.8443], ["O", 0.4779, 0.7329, 0.7302], ["Nb", 0.0464, 0.6862, 0.8156], ["N", 0.6444, 0.4925, 0.9046], ["O", 0.3736, 0.2731, 0.9075], ["O", 0.2522, 0.1369, 0.7281], ["O", 0.8215, 0.893, 0.8504], ["Hf", 0.0139, 0.9597, 0.8616], ["Hf", 0.2929, 0.9868, 0.699], ["O", 0.5552, 0.1699, 0.9003], ["O", 0.4807, 0.0001, 0.6767], ["Nb", 0.8865, 0.8278, 0.7007], ["Nb", 0.6422, 0.0878, 0.7101], ["O", 0.9767, 0.5594, 0.8512], ["O", 0.3603, 0.6667, 0.6707], ["N", 0.0222, 0.015, 0.9551], ["N", 0.8608, 0.2352, 0.7805], ["O", 0.6631, 0.0957, 0.8288], ["O", 0.0022, 0.5014, 0.9596], ["N", 0.0427, 0.4696, 0.7314], ["N", 0.1609, 0.3408, 0.9561], ["N", 0.4937, 0.7431, 0.8427], ["Nb", 0.0374, 0.8476, 0.9287], ["Nb", 0.0182, 0.2169, 0.7665], ["O", 0.2615, 0.0237, 0.7762], ["O", 0.8613, 0.8579, 0.909], ["O", 0.3219, 0.4834, 0.7185], ["O", 0.9157, 0.2756, 0.8534], ["Nb", 0.4209, 0.6438, 0.8796], ["Hf", 0.312, 0.3119, 0.7], ["N", 0.5458, 0.5161, 0.959], ["O", 0.8626, 0.8826, 0.7425], ["N", 0.066, 0.8552, 0.7189]]}, "structure_after_r2scan": {"lattice_angstrom": [[9.567, 5.524, 0.0], [-9.567, 5.524, 0.0], [0.0, 0.0, 44.375]], "sites_fractional": [["Ga", 0.9969, 0.4958, 0.6324], ["Ga", 0.1637, 0.8248, 0.6315], ["Ga", 0.9952, 0.9932, 0.6327], ["Ga", 0.1613, 0.3285, 0.6327], ["Ga", 0.3305, 0.6608, 0.6298], ["Ga", 0.3297, 0.1595, 0.6312], ["Ga", 0.4951, 0.49, 0.6328], ["Ga", 0.6629, 0.8257, 0.6324], ["Ga", 0.4957, 0.9945, 0.6341], ["Ga", 0.6638, 0.3289, 0.6326], ["Ga", 0.8331, 0.6613, 0.6346], ["Ga", 0.8262, 0.1589, 0.6339], ["N", 0.1631, 0.659, 0.6171], ["N", 0.3306, 0.9934, 0.6178], ["N", 0.1617, 0.1609, 0.6185], ["N", 0.3291, 0.4918, 0.6172], ["N", 0.4988, 0.8312, 0.618], ["N", 0.4959, 0.3258, 0.6175], ["N", 0.6649, 0.6592, 0.6185], ["N", 0.8291, 0.9949, 0.6187], ["N", 0.6622, 0.1607, 0.6188], ["N", 0.8319, 0.4963, 0.6181], ["N", 0.9978, 0.8283, 0.6182], ["N", 0.9933, 0.3266, 0.6189], ["Ga", 0.1659, 0.6656, 0.5734], ["Ga", 0.3336, 0.9992, 0.5739], ["Ga", 0.1659, 0.166, 0.5741], ["Ga", 0.333, 0.4984, 0.5737], ["Ga", 0.5006, 0.8341, 0.5739], ["Ga", 0.4997, 0.3328, 0.5738], ["Ga", 0.6669, 0.6655, 0.5744], ["Ga", 0.8327, 0.9997, 0.5743], ["Ga", 0.666, 0.1659, 0.5745], ["Ga", 0.8332, 0.5001, 0.5742], ["Ga", 0.9992, 0.8324, 0.5742], ["Ga", 0.9989, 0.3325, 0.5744], ["N", 0.0, 0.5, 0.5593], ["N", 0.1667, 0.8333, 0.5593], ["N", 0.0, 0.0, 0.5593], ["N", 0.1667, 0.3333, 0.5593], ["N", 0.3333, 0.6667, 0.5593], ["N", 0.3333, 0.1667, 0.5593], ["N", 0.5, 0.5, 0.5593], ["N", 0.6667, 0.8333, 0.5593], ["N", 0.5, 0.0, 0.5593], ["N", 0.6667, 0.3333, 0.5593], ["N", 0.8333, 0.6667, 0.5593], ["N", 0.8333, 0.1667, 0.5593], ["Ga", 0.0, 0.5, 0.5152], ["Ga", 0.1667, 0.8333, 0.5152], ["Ga", 0.0, 0.0, 0.5152], ["Ga", 0.1667, 0.3333, 0.5152], ["Ga", 0.3333, 0.6667, 0.5152], ["Ga", 0.3333, 0.1667, 0.5152], ["Ga", 0.5, 0.5, 0.5152], ["Ga", 0.6667, 0.8333, 0.5152], ["Ga", 0.5, 0.0, 0.5152], ["Ga", 0.6667, 0.3333, 0.5152], ["Ga", 0.8333, 0.6667, 0.5152], ["Ga", 0.8333, 0.1667, 0.5152], ["N", 0.1667, 0.6667, 0.5008], ["N", 0.3333, 1.0, 0.5008], ["N", 0.1667, 0.1667, 0.5008], ["N", 0.3333, 0.5, 0.5008], ["N", 0.5, 0.8333, 0.5008], ["N", 0.5, 0.3333, 0.5008], ["N", 0.6667, 0.6667, 0.5008], ["N", 0.8333, 1.0, 0.5008], ["N", 0.6667, 0.1667, 0.5008], ["N", 0.8333, 0.5, 0.5008], ["N", 0.0, 0.8333, 0.5008], ["N", 1.0, 0.3333, 0.5008], ["Ga", 0.1667, 0.6667, 0.4567], ["Ga", 0.3333, 1.0, 0.4567], ["Ga", 0.1667, 0.1667, 0.4567], ["Ga", 0.3333, 0.5, 0.4567], ["Ga", 0.5, 0.8333, 0.4567], ["Ga", 0.5, 0.3333, 0.4567], ["Ga", 0.6667, 0.6667, 0.4567], ["Ga", 0.8333, 1.0, 0.4567], ["Ga", 0.6667, 0.1667, 0.4567], ["Ga", 0.8333, 0.5, 0.4567], ["Ga", 0.0, 0.8333, 0.4567], ["Ga", 1.0, 0.3333, 0.4567], ["N", 0.0, 0.5, 0.4423], ["N", 0.1667, 0.8333, 0.4423], ["N", 0.0, 0.0, 0.4423], ["N", 0.1667, 0.3333, 0.4423], ["N", 0.3333, 0.6667, 0.4423], ["N", 0.3333, 0.1667, 0.4423], ["N", 0.5, 0.5, 0.4423], ["N", 0.6667, 0.8333, 0.4423], ["N", 0.5, 0.0, 0.4423], ["N", 0.6667, 0.3333, 0.4423], ["N", 0.8333, 0.6667, 0.4423], ["N", 0.8333, 0.1667, 0.4423], ["Ga", 0.0, 0.5, 0.3982], ["Ga", 0.1667, 0.8333, 0.3982], ["Ga", 0.0, 0.0, 0.3982], ["Ga", 0.1667, 0.3333, 0.3982], ["Ga", 0.3333, 0.6667, 0.3982], ["Ga", 0.3333, 0.1667, 0.3982], ["Ga", 0.5, 0.5, 0.3982], ["Ga", 0.6667, 0.8333, 0.3982], ["Ga", 0.5, 0.0, 0.3982], ["Ga", 0.6667, 0.3333, 0.3982], ["Ga", 0.8333, 0.6667, 0.3982], ["Ga", 0.8333, 0.1667, 0.3982], ["N", 0.1667, 0.6667, 0.3837], ["N", 0.3333, 1.0, 0.3837], ["N", 0.1667, 0.1667, 0.3837], ["N", 0.3333, 0.5, 0.3837], ["N", 0.5, 0.8333, 0.3837], ["N", 0.5, 0.3333, 0.3837], ["N", 0.6667, 0.6667, 0.3837], ["N", 0.8333, 1.0, 0.3837], ["N", 0.6667, 0.1667, 0.3837], ["N", 0.8333, 0.5, 0.3837], ["N", 0.0, 0.8333, 0.3837], ["N", 1.0, 0.3333, 0.3837], ["H", 0.3333, 1.0, 0.3608], ["H", 0.1667, 0.1667, 0.3608], ["H", 0.3333, 0.5, 0.3608], ["H", 0.5, 0.8333, 0.3608], ["H", 0.6667, 0.6667, 0.3608], ["H", 0.6667, 0.1667, 0.3608], ["H", 0.8333, 0.5, 0.3608], ["H", 0.0, 0.8333, 0.3608], ["H", 1.0, 0.3333, 0.3608], ["Ga", 0.002, 0.5076, 0.0006], ["Ga", 0.1675, 0.8393, 0.0014], ["Ga", 0.0082, 0.0107, 0.9966], ["Ga", 0.1693, 0.3425, 0.9973], ["Ga", 0.3342, 0.6719, 0.0021], ["Ga", 0.3365, 0.1769, 0.0006], ["Ga", 0.5067, 0.5082, 0.0009], ["Ga", 0.6738, 0.8432, 0.9986], ["Ga", 0.5033, 0.005, 0.9988], ["Ga", 0.6698, 0.338, 0.0001], ["Ga", 0.8416, 0.678, 0.9988], ["Ga", 0.8387, 0.1764, 0.9992], ["N", 0.1678, 0.6733, 0.0156], ["N", 0.338, 0.0076, 0.0135], ["N", 0.1693, 0.1752, 0.014], ["N", 0.3374, 0.5061, 0.014], ["N", 0.5057, 0.8399, 0.0137], ["N", 0.5048, 0.3397, 0.0153], ["N", 0.6746, 0.678, 0.014], ["N", 0.8402, 0.0096, 0.0127], ["N", 0.6698, 0.1699, 0.014], ["N", 0.834, 0.5078, 0.0138], ["N", 0.0043, 0.844, 0.0143], ["N", 0.0022, 0.34, 0.0144], ["Ga", 0.1662, 0.6672, 0.0591], ["Ga", 0.3344, 0.0014, 0.0582], ["Ga", 0.1661, 0.1676, 0.0578], ["Ga", 0.3331, 0.4996, 0.0582], ["Ga", 0.5016, 0.8346, 0.0582], ["Ga", 0.5006, 0.3339, 0.0587], ["Ga", 0.6683, 0.6686, 0.0581], ["Ga", 0.835, 0.0016, 0.0574], ["Ga", 0.6673, 0.1668, 0.0582], ["Ga", 0.8332, 0.5013, 0.0581], ["Ga", 0.0001, 0.8352, 0.0582], ["Ga", 0.0005, 0.3337, 0.0581], ["N", 0.0, 0.5, 0.073], ["N", 0.1667, 0.8333, 0.073], ["N", 0.0, 0.0, 0.073], ["N", 0.1667, 0.3333, 0.073], ["N", 0.3333, 0.6667, 0.073], ["N", 0.3333, 0.1667, 0.073], ["N", 0.5, 0.5, 0.073], ["N", 0.6667, 0.8333, 0.073], ["N", 0.5, 0.0, 0.073], ["N", 0.6667, 0.3333, 0.073], ["N", 0.8333, 0.6667, 0.073], ["N", 0.8333, 0.1667, 0.073], ["Ga", 0.0, 0.5, 0.1171], ["Ga", 0.1667, 0.8333, 0.1171], ["Ga", 0.0, 0.0, 0.1171], ["Ga", 0.1667, 0.3333, 0.1171], ["Ga", 0.3333, 0.6667, 0.1171], ["Ga", 0.3333, 0.1667, 0.1171], ["Ga", 0.5, 0.5, 0.1171], ["Ga", 0.6667, 0.8333, 0.1171], ["Ga", 0.5, 0.0, 0.1171], ["Ga", 0.6667, 0.3333, 0.1171], ["Ga", 0.8333, 0.6667, 0.1171], ["Ga", 0.8333, 0.1667, 0.1171], ["N", 0.1667, 0.6667, 0.1315], ["N", 0.3333, 1.0, 0.1315], ["N", 0.1667, 0.1667, 0.1315], ["N", 0.3333, 0.5, 0.1315], ["N", 0.5, 0.8333, 0.1315], ["N", 0.5, 0.3333, 0.1315], ["N", 0.6667, 0.6667, 0.1315], ["N", 0.8333, 1.0, 0.1315], ["N", 0.6667, 0.1667, 0.1315], ["N", 0.8333, 0.5, 0.1315], ["N", 0.0, 0.8333, 0.1315], ["N", 1.0, 0.3333, 0.1315], ["Ga", 0.1667, 0.6667, 0.1756], ["Ga", 0.3333, 1.0, 0.1756], ["Ga", 0.1667, 0.1667, 0.1756], ["Ga", 0.3333, 0.5, 0.1756], ["Ga", 0.5, 0.8333, 0.1756], ["Ga", 0.5, 0.3333, 0.1756], ["Ga", 0.6667, 0.6667, 0.1756], ["Ga", 0.8333, 1.0, 0.1756], ["Ga", 0.6667, 0.1667, 0.1756], ["Ga", 0.8333, 0.5, 0.1756], ["Ga", 0.0, 0.8333, 0.1756], ["Ga", 1.0, 0.3333, 0.1756], ["N", 0.0, 0.5, 0.19], ["N", 0.1667, 0.8333, 0.19], ["N", 0.0, 0.0, 0.19], ["N", 0.1667, 0.3333, 0.19], ["N", 0.3333, 0.6667, 0.19], ["N", 0.3333, 0.1667, 0.19], ["N", 0.5, 0.5, 0.19], ["N", 0.6667, 0.8333, 0.19], ["N", 0.5, 0.0, 0.19], ["N", 0.6667, 0.3333, 0.19], ["N", 0.8333, 0.6667, 0.19], ["N", 0.8333, 0.1667, 0.19], ["Ga", 0.0, 0.5, 0.2341], ["Ga", 0.1667, 0.8333, 0.2341], ["Ga", 0.0, 0.0, 0.2341], ["Ga", 0.1667, 0.3333, 0.2341], ["Ga", 0.3333, 0.6667, 0.2341], ["Ga", 0.3333, 0.1667, 0.2341], ["Ga", 0.5, 0.5, 0.2341], ["Ga", 0.6667, 0.8333, 0.2341], ["Ga", 0.5, 0.0, 0.2341], ["Ga", 0.6667, 0.3333, 0.2341], ["Ga", 0.8333, 0.6667, 0.2341], ["Ga", 0.8333, 0.1667, 0.2341], ["N", 0.1667, 0.6667, 0.2485], ["N", 0.3333, 1.0, 0.2485], ["N", 0.1667, 0.1667, 0.2485], ["N", 0.3333, 0.5, 0.2485], ["N", 0.5, 0.8333, 0.2485], ["N", 0.5, 0.3333, 0.2485], ["N", 0.6667, 0.6667, 0.2485], ["N", 0.8333, 1.0, 0.2485], ["N", 0.6667, 0.1667, 0.2485], ["N", 0.8333, 0.5, 0.2485], ["N", 0.0, 0.8333, 0.2485], ["N", 1.0, 0.3333, 0.2485], ["H", 0.3333, 1.0, 0.2715], ["H", 0.1667, 0.1667, 0.2715], ["H", 0.3333, 0.5, 0.2715], ["H", 0.5, 0.8333, 0.2715], ["H", 0.6667, 0.6667, 0.2715], ["H", 0.6667, 0.1667, 0.2715], ["H", 0.8333, 0.5, 0.2715], ["H", 0.0, 0.8333, 0.2715], ["H", 1.0, 0.3333, 0.2715], ["N", 0.6622, 0.3357, 0.8472], ["O", 0.1111, 0.0229, 0.8983], ["O", 0.6462, 0.7972, 0.674], ["O", 0.8306, 0.1813, 0.9548], ["O", 0.5634, 0.6905, 0.9014], ["O", 0.8722, 0.5167, 0.7977], ["Nb", 0.68, 0.0343, 0.7899], ["N", 0.4365, 0.6339, 0.7824], ["O", 0.4866, 0.3405, 0.7257], ["O", 0.0927, 0.8311, 0.8419], ["O", 0.2086, 0.8691, 0.9067], ["O", 0.726, 0.8898, 0.7951], ["Nb", 0.1502, 0.7038, 0.8793], ["O", 0.0076, 0.4981, 0.6751], ["O", 0.1119, 0.5199, 0.8958], ["Hf", 0.1228, 0.3444, 0.8637], ["Nb", 0.3631, 0.4585, 0.8029], ["N", 0.7815, 0.2627, 0.7238], ["Hf", 0.1872, 0.2105, 0.931], ["Hf", 0.6654, 0.4741, 0.7019], ["O", 0.6636, 0.3426, 0.6733], ["O", 0.3101, 0.1389, 0.6733], ["O", 0.7627, 0.6085, 0.8462], ["Nb", 0.5262, 0.3625, 0.9377], ["O", 0.2755, 0.504, 0.836], ["Hf", 0.6469, 0.7709, 0.7551], ["O", 0.8137, 0.1545, 0.6765], ["Nb", 0.3946, 0.7543, 0.8132], ["Nb", 0.4849, 0.6434, 0.6929], ["N", 0.4797, 0.9221, 0.792], ["N", 0.5017, 0.9988, 0.9539], ["O", 0.1912, 0.6495, 0.7887], ["N", 0.6479, 0.3023, 0.777], ["Nb", 0.4711, 0.2825, 0.8667], ["N", 0.0279, 0.2039, 0.727], ["Nb", 0.0885, 0.9397, 0.7605], ["O", 0.7314, 0.0795, 0.9016], ["O", 0.7024, 0.8588, 0.9561], ["Nb", 0.8132, 0.5234, 0.8816], ["N", 0.3511, 0.7593, 0.8999], ["O", 0.1454, 0.2049, 0.8424], ["N", 0.2027, 0.3825, 0.7782], ["Nb", 0.9785, 0.3126, 0.703], ["O", 0.6585, 0.6534, 0.7209], ["Hf", 0.8519, 0.0199, 0.928], ["O", 0.9651, 0.9653, 0.6743], ["Nb", 0.6442, 0.1576, 0.9321], ["O", 0.4557, 0.3533, 0.7882], ["Nb", 0.6615, 0.4466, 0.81], ["O", 0.8689, 0.7182, 0.9571], ["Hf", 0.4332, 0.1955, 0.7588], ["O", 0.4837, 0.4243, 0.84], ["N", 0.9587, 0.6881, 0.9003], ["O", 0.1443, 0.314, 0.6746], ["Nb", 0.0389, 0.6355, 0.7078], ["O", 0.1667, 0.847, 0.959], ["N", 0.6792, 0.9844, 0.7418], ["Hf", 0.7221, 0.7629, 0.8318], ["O", 0.4758, 0.0749, 0.729], ["O", 0.32, 0.6995, 0.9615], ["Nb", 0.3318, 0.837, 0.937], ["O", 0.0245, 0.2153, 0.9045], ["O", 0.0403, 0.0611, 0.783], ["N", 0.8431, 0.6566, 0.6781], ["N", 0.6468, 0.3032, 0.9575], ["N", 0.4819, 0.4714, 0.676], ["Nb", 0.8336, 0.376, 0.7617], ["Hf", 0.0153, 0.3876, 0.9315], ["O", 0.6753, 0.6249, 0.7949], ["O", 0.3026, 0.4468, 0.8898], ["O", 0.8522, 0.5372, 0.7295], ["O", 0.3352, 0.1256, 0.8506], ["O", 0.2224, 0.7278, 0.7249], ["O", 0.0222, 0.7837, 0.785], ["O", 0.8298, 0.3653, 0.901], ["Hf", 0.2662, 0.5898, 0.7484], ["O", 0.3413, 0.2116, 0.9592], ["Hf", 0.751, 0.2109, 0.8646], ["O", 0.1762, 0.8107, 0.6726], ["Hf", 0.6919, 0.6825, 0.9324], ["N", 0.2529, 0.74, 0.8428], ["O", 0.4706, 0.7327, 0.7297], ["Nb", 0.065, 0.6785, 0.8149], ["N", 0.6589, 0.4949, 0.9066], ["O", 0.3797, 0.2799, 0.9046], ["O", 0.2481, 0.1185, 0.7288], ["O", 0.8948, 0.922, 0.8461], ["Hf", 0.0981, 0.0115, 0.8535], ["Hf", 0.2982, 0.98, 0.6989], ["O", 0.5532, 0.1822, 0.8989], ["O", 0.4826, 0.9974, 0.6764], ["Nb", 0.8893, 0.8217, 0.7019], ["Nb", 0.6478, 0.0806, 0.7106], ["O", 0.986, 0.5664, 0.8508], ["O", 0.3508, 0.6526, 0.6706], ["N", 0.0256, 0.026, 0.9529], ["N", 0.8656, 0.2302, 0.7806], ["O", 0.6874, 0.0769, 0.8309], ["O", 0.9961, 0.5051, 0.9599], ["N", 0.0453, 0.4709, 0.7322], ["N", 0.1528, 0.3446, 0.9553], ["N", 0.5264, 0.74, 0.8425], ["Nb", 0.0344, 0.8566, 0.9271], ["Nb", 0.0295, 0.2169, 0.7693], ["O", 0.2677, 0.0221, 0.7778], ["O", 0.8493, 0.8541, 0.9099], ["O", 0.3196, 0.4747, 0.7207], ["O", 0.9374, 0.3001, 0.8498], ["Nb", 0.4077, 0.6386, 0.879], ["Hf", 0.3001, 0.2995, 0.7016], ["N", 0.542, 0.516, 0.959], ["O", 0.8633, 0.8702, 0.7434], ["N", 0.0651, 0.8427, 0.7199]]}, "definitions": "The barrier for holes is the channel's valence edge less the insulator's, and that for electrons is the insulator's conduction edge less the channel's. By our own rule, the glass's valence edge passes over one filled level for every 20 anions, which in oxides usually puts it 0.2 to 0.7 eV under the highest, and with nitrogen can put it further. Its conduction edge passes over up to as many empty levels that are spread over fewer than ten atoms.", "run_times": ["r²SCAN and HSE06 on the channel's crystal (4 atoms): 11 s on 16 vCPUs (Intel Xeon).", "melt, quench and vibrations of the glass with PET-MAD, 6 runs (105 atoms): 1,470 to 2,579 s each on 4 vCPUs (AMD EPYC).", "r²SCAN relaxation of the glass in the DFT code, 6 runs (105 atoms): 339 to 1,140 s each on 16 vCPUs (AMD EPYC, Intel Xeon).", "levels of the glass in the DFT code, once with HSE06 and twice with dielectric-dependent PBE0, 6 runs (105 atoms): 449 to 666 s each on 16 vCPUs (AMD EPYC, Intel Xeon).", "melt and quench of the insulator on the channel with PET-MAD, 10 runs (281 atoms): 841 to 1,928 s each on 16 vCPUs (AMD EPYC, Intel Xeon).", "r²SCAN relaxation of the stack in the DFT code, 10 runs (371 atoms): 485 to 1,238 s each on 16 vCPUs (AMD EPYC, Intel Xeon)."]}